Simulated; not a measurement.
{"formula": "GdTiSbO6", "space_group": "P312", "property": "relaxed structure and formation energy", "method": {"name": "r²SCAN", "program": "dft", "known_error": "On oxides and halides in our tests, it missed measured formation enthalpies by 0.07 eV per atom and volumes by 1% on average. Its competing phases and elements may have used any of our builds. Put on one zero, their energies agreed within 0.13 meV per atom in nine of ten, but about one magnetic run in fifty ended in another state."}, "notes": ["A learned potential took the relaxation's first steps, and DFT finished it. No distortion of lower symmetry was looked for, except any that an order of spins or orbitals brings, so the crystal may be unstable against one.", "The values with spin–orbit coupling rest on a further run, with no atom moved and the spins started along c. All the others leave it out.", "The hull is built from a list of measured and predicted phases of these elements, in the same method. Most of those were relaxed by a learned potential and then loosely by DFT, which in a few left the potential's cell as it was.", "In our tests the cohesive energies of 22 transition metals missed by 0.4 eV per atom on average, and a compound carries its elements' errors in proportion.", "Our list of phases has no other structure of this formula, so none was compared.", "In a wide-gap oxide of Ti, V, Nb, Ta, Mo or W, the gap in r²SCAN is typically 0 to 15% below the measured edge of absorption, by our tests.", "r²SCAN can choose the wrong magnetic order, or give one to a crystal that really has none."], "caution": "Some of these results are doubtful; see the notes after them.", "values": {"formation_energy_eV_per_atom": -2.809, "energy_above_hull_meV_per_atom": 15, "cohesive_energy_eV_per_atom": 5.95, "band_gap_eV": 3.36, "gap_is_direct": false, "least_direct_gap_eV": 3.47, "density_g_per_cm3": 6.1, "volume_Å3_per_atom": 12.78, "magnetic_order": "ferromagnetic", "kind_of_order_is_decided_in_this_method": false, "net_moment_μB_per_formula_unit": 7.0, "formation_energy_with_spin_orbit_eV_per_atom": -2.804, "band_gap_with_spin_orbit_eV": 3.36, "dimensions_of_bonding": 3, "is_polar": false, "nearest_neighbours_Å": {"Ti–O": 1.97, "Sb–O": 1.98, "Gd–O": 2.35}, "neighbours": {"Gd": "6 O at 2.35 Å [GdO₆ octahedron]", "Ti": "6 O at 1.97 Å [TiO₆ octahedron, angles 82 to 93°]", "Sb": "6 O at 1.98 Å [SbO₆ octahedron, angles 81 to 93°]", "O": "1 Ti at 1.97 Å, 1 Sb at 1.98 Å (Ti–O–Sb 99°) and 1 Gd at 2.35 Å"}, "shortest_distances_of_other_pairs_Å": {"Ti–Sb": 2.99, "Gd–Ti": 3.88, "Gd–Sb": 3.88}, "lowest_mixture_of_other_formulas": [{"formula": "GdSbO4", "space_group": "P2_1/c", "share_of_atoms": 0.667, "formation_energy_eV_per_atom": -2.573, "structure_is_by_analogy": true}, {"formula": "TiO2", "space_group": "I4_1/amd", "share_of_atoms": 0.333, "formation_energy_eV_per_atom": -3.326, "structure_is_from": "the Materials Project"}], "energy_above_that_mixture_meV_per_atom": 15}, "structure": {"cell": {"a": 5.187, "c": 4.938}, "sites": [["Gd", "1a", 0, 0, 0], ["Ti", "1d", "1/3", "2/3", 0.5], ["Sb", "1f", "2/3", "1/3", 0.5], ["O", "6l", 0.0019, 0.366, 0.2811]], "relaxed_in": "r²SCAN", "before_relaxation": {"source": "a calculated one, made by putting other elements into a structure from the Materials Project or the Crystallography Open Database and relaxing it with the learned potential PET-OMat", "space_group": "P312", "cell": {"a": 5.234, "c": 4.985}, "sites": [["Gd", "1a", 0, 0, 0], ["Ti", "1d", "1/3", "2/3", 0.5], ["Sb", "1f", "2/3", "1/3", 0.5], ["O", "6l", 0.003, 0.3654, 0.2803]]}}, "notes_on_the_results": {"notes": ["Another state ties with parallel spins, which are shown by convention.", "The lowest orders that were compared lie within 1 meV per magnetic atom of each other, so in this method the crystal would order only below about 10 K, if at all, unless other pairs of spins couple more strongly.", "Through its 6 O, Gd shares corners with 6 Ti and 6 Sb. Through its 6 O, Ti shares edges with 3 Sb, and corners with 6 Gd. Through its 6 O, Sb shares edges with 3 Ti, and corners with 6 Gd.", "The formation energy is relative to ferromagnetic hcp Gd, ω-Ti (lower in r²SCAN than its usual form), rhombohedral Sb and O₂ molecules.", "The TiO₂ in the mixture lies 14 meV per atom below its usual form, which is in space group P4_2/mnm (COD 9001681).", "The relaxed crystal is itself among the listed phases, one built by analogy with a form of LaTiSbO₆.", "The magnetic order is undecided, since the lowest states are too close to rank with confidence.", "The band gap is indirect, from a point near k = (0.33, 0, 0) to Γ. Both edges of the gap belong to the majority spin. The least direct gap within one spin lies at Γ. Here k is in the reciprocal axes of the conventional cell."]}, "run_times": {"relaxation_and_ground_state": ["r²SCAN single point, 7 runs (spin-polarised): from 8 s (9 atoms, 96 k-points) to 32 s (18 atoms, 32 k-points, light settings) on 4 vCPUs, summing to 2.0 min.", "r²SCAN single point, 2 runs (spin-polarised): 15 s (36 atoms, 16 k-points, light settings) and 87 s (18 atoms, 256 k-points) on 16 vCPUs (AMD EPYC).", "r²SCAN relaxation (9 atoms, 96 k-points, spin-polarised, 6 steps): 19 s on 4 vCPUs (Intel Xeon 6975P-C).", "r²SCAN single point with band energies (9 atoms, 8×8×8 k-mesh, bands at 81 k-points, spin-polarised): 10 s on 16 vCPUs (AMD EPYC).", "r²SCAN single point with band energies, 2 runs (9 atoms, bands at 15 k-points, spin-polarised): 17 s (4×4×4 k-mesh) and 22 s (8×8×8 k-mesh) on 4 vCPUs (AMD EPYC).", "r²SCAN+SOC single point with band energies (9 atoms, 4×4×4 k-mesh, bands at 15 k-points): 7.6 min on 4 vCPUs (Intel Xeon Platinum 8259CL).", "Together these used 72 vCPU-minutes."]}}